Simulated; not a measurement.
{"series": "ZrO2 with 2 X on cation sites, 1 anion vacancy and 2 uncompensated anion vacancies, in a cell of 32 formula units, stress-free", "what_changes": "the element X", "about": "These values are gathered from the members' own records, and the series may have further members that aren't given here. A pair of members is compared in the methods that have both. The methods disagree on it if two put it in opposite orders, each by more than any stated margin, and it's otherwise too close to tell if one is within that margin. Signs are counted likewise. A percentage is null where the mean size is within the margin. Agreement between methods doesn't show that they're right.", "quantities": [{"quantity": "the monoclinic (P2₁/c) phase's energy over the polar phase's, in meV per formula unit"}, {"quantity": "the tetragonal (P4₂/nmc) phase's energy over the polar phase's, in meV per formula unit"}, {"quantity": "the polar phase's gap, in eV"}, {"quantity": "the barrier to uniform reversal by the tetragonal structure, in meV per formula unit"}, {"quantity": "the barrier to uniform reversal across the cation planes, in meV per formula unit"}, {"quantity": "the polarisation that reverses by the tetragonal structure, in μC/cm²", "methods_and_checks": ["DFT, from structures that the learned potential PET-MAD proposed. Each semilocal functional has its own relaxations, and any other method is a single point on those of r²SCAN+rVV10. The nearest checks against measurements follow, for r²SCAN+rVV10. The polarisation by the tetragonal route, against spontaneous ones inferred from Y-doped HfO2 films: 12% off on 3 values (mark 20%). This met our marks. That polarisation, against √3 times the remanent one of (111) HfO2 films with Ce, Y or Zr: 2.1 times as large on 5 values (mark 20%); the changes are 46% off; 2 of 2 go the right way. This missed our marks. A remanent value counts only the part of a film that is polar and switches."], "agreement": {"margin": 0.3, "all methods": {"on_each_pair's_order": {"agree": 2, "disagree": 0, "too_close_to_tell": 1}}}}, {"quantity": "the polarisation that reverses across the cation planes, in μC/cm²", "methods_and_checks": ["DFT, from structures that the learned potential PET-MAD proposed. Each semilocal functional has its own relaxations, and any other method is a single point on those of r²SCAN+rVV10. The nearest checks against measurements follow, for r²SCAN+rVV10. The polarisation by the tetragonal route, against spontaneous ones inferred from Y-doped HfO2 films: 12% off on 3 values (mark 20%). This met our marks. That polarisation, against √3 times the remanent one of (111) HfO2 films with Ce, Y or Zr: 2.1 times as large on 5 values (mark 20%); the changes are 46% off; 2 of 2 go the right way. This missed our marks. A remanent value counts only the part of a film that is polar and switches."]}]}